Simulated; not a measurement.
{"formula": "LiCd4Ge5O14(OH)", "space_group": "P-1", "property": "refractive index and optical absorption", "method": {"name": "r²SCAN by independent particles, moved to HSE06's gap, without excitons, local fields, phonons or spin–orbit coupling", "program": "dft", "known_error": "In our tests on 54 crystals with direct gaps over 1.2 eV, it missed the refractive index measured below the gap by 3% on average, while Abbe numbers were about a quarter too high, and absorption near the edge was often only half the measured."}, "notes": ["The onsets share the error of HSE06's gap. In our tests on 31 oxides and halides of Zn, Cd, Ga, In, Ge, Sn or Sb, HSE06's gap was nearly always narrower than the measured one, by 0.55 eV on average.", "The remaining notes are on the crystal's structure and ground state.", "The gap in r²SCAN is typically 20 to 30% too narrow, by our tests."], "structure": {"cell": {"a": 7.078, "b": 7.943, "c": 12.288, "alpha": 105.49, "beta": 93.08, "gamma": 94.44}, "sites": [["Li", "2i", 0.1766, 0.364, 0.4047], ["Cd", "2i", 0.225, 0.7561, 0.9808], ["Cd", "2i", 0.3156, 0.9634, 0.2646], ["Cd", "2i", 0.3673, 0.1824, 0.5568], ["Cd", "2i", 0.4458, 0.4037, 0.8504], ["Ge", "2i", 0.0708, 0.5259, 0.1743], ["Ge", "2i", 0.141, 0.7236, 0.4436], ["Ge", "2i", 0.2061, 0.9912, 0.7738], ["Ge", "2i", 0.2792, 0.1812, 0.0418], ["Ge", "2i", 0.3946, 0.6441, 0.6479], ["O", "2i", 0.0086, 0.0049, 0.3038], ["O", "2i", 0.0646, 0.208, 0.4957], ["O", "2i", 0.0805, 0.5448, 0.3216], ["O", "2i", 0.1035, 0.2977, 0.1192], ["O", "2i", 0.1444, 0.0662, 0.913], ["O", "2i", 0.1519, 0.4731, 0.8895], ["O", "2i", 0.235, 0.5885, 0.5245], ["O", "2i", 0.2449, 0.6756, 0.1506], ["O", "2i", 0.2724, 0.7765, 0.7597], ["O", "2i", 0.3162, 0.886, 0.4368], ["O", "2i", 0.3393, 0.0109, 0.0956], ["O", "2i", 0.3806, 0.1199, 0.7316], ["O", "2i", 0.4023, 0.2387, 0.3787], ["O", "2i", 0.4411, 0.4524, 0.6788], ["O", "2i", 0.4658, 0.3237, 0.0242], ["H", "2i", 0.0216, 0.0814, 0.3878]], "relaxed_in": "r²SCAN", "starting_structure": "a calculated one from the Materials Project"}, "values": {"refractive_index_at_long_wavelengths": 1.8, "electronic_permittivity": 3.24, "refractive_index_at_589_nm": 1.83, "refractive_index_at_589_nm_by_polarisation": {"at 28° from a": 1.82, "at 18° from c": 1.82, "at 38° from b": 1.85}, "birefringence_at_long_wavelengths": 0.024, "birefringence_at_589_nm": 0.024, "abbe_number": 36, "onset_of_direct_absorption_at_1_per_μm_eV": 4.22, "onset_above_band_gap_eV": 0.55, "onset_of_direct_absorption_at_10_per_μm_eV": 5.1, "direct_absorption_at_589_nm_per_μm": 0, "efficiency_of_an_ideal_solar_cell_0.5_μm_thick_by_direct_absorption_percent": 0.0}, "ground_state": {"method": "r²SCAN", "program": "dft", "energy_above_hull_meV_per_atom": 1, "magnetic_order": "none"}, "notes_on_the_results": {"notes": ["Every transition is moved up by 1.11 eV, which makes the least direct gap 3.73 eV, as in HSE06. The band gap in HSE06 is 3.67 eV, and without phonons nothing is absorbed between the two.", "The transition across r²SCAN's least direct gap, at Γ, is forbidden or nearly so: its Kane energy 2|p|²/m is under 0.01 eV. The first transition at that point whose mean Kane energy is 1 eV or more lies 0.82 eV higher.", "Direct absorption that is under 1 per μm, but can still matter in a thick piece, begins at the least direct gap of 3.73 eV.", "Some polarisation reaches 1 per μm at 4.09 eV, and at 4.34 eV all of them do, a spread of 0.25 eV. The first polarisation lies at 32° from c and the last at 8° from b, 82° apart.", "Up to 11 eV, the mean ε₂, smoothed by 0.1 eV, has a peak of 2.6 at 9.0 eV."]}, "run_times": {"this_property": ["HSE06 single point with band energies (52 atoms, 18 k-points, bands at 7 k-points): 2.6 min on 32 vCPUs (Intel Xeon).", "r²SCAN single point with independent-particle optics (52 atoms, 32 k-points, 16-point k-mesh for the optics, 390 bands, k·p interpolation between the k-points): 71 s on 16 vCPUs (AMD EPYC).", "r²SCAN single point with independent-particle optics (52 atoms, 32 k-points, 1 k-point for the optics, 79 empty bands): 46 s on 16 vCPUs (AMD EPYC).", "Together these used 1.9 vCPU-hours."]}}